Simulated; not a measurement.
{"formula": "Sc2Ru5Si3", "space_group": "Cmc2_1", "property": "relaxed structure and formation energy", "method": {"name": "r²SCAN", "program": "dft", "known_error": "On alloys and other crystals with few anions or none in our tests, it missed measured formation enthalpies by 0.05 eV per atom and volumes by 1.5% on average. Its competing phases and elements may have used any of our builds. Put on one zero, their energies agreed within 0.13 meV per atom in nine of ten, but about one magnetic run in fifty ended in another state."}, "notes": ["A learned potential took the relaxation's first steps, and DFT finished it. No distortion of lower symmetry was looked for, except any that an order of spins or orbitals brings, so the crystal may be unstable against one.", "The hull is built from a list of measured and predicted phases of these elements, in the same method. Most of those were relaxed by a learned potential and then loosely by DFT, which in a few left the potential's cell as it was.", "In our tests the cohesive energies of 22 transition metals missed by 0.4 eV per atom on average, and a compound carries its elements' errors in proportion.", "The states at the Fermi level are averaged over about 0.1 eV.", "A label such as Sc1 counts that element's sites, in the structure's order.", "The formation energy is relative to hcp Sc (ferromagnetic in r²SCAN, unlike the real metal; the moments lower that metal by about 40 meV per Sc atom), hcp Ru and diamond Si."], "structure": {"cell": {"a": 4.055, "b": 23.62, "c": 6.103}, "sites": [["Sc", "4a", 0, 0.0151, 0], ["Sc", "4a", 0, 0.3252, 0.0104], ["Ru", "4a", 0, 0.0985, 0.3485], ["Ru", "4a", 0, 0.2047, 0.2357], ["Ru", "4a", 0, 0.2076, 0.8069], ["Ru", "4a", 0, 0.3733, 0.5054], ["Ru", "4a", 0, 0.4454, 0.1642], ["Si", "4a", 0, 0.1095, 0.7498], ["Si", "4a", 0, 0.2737, 0.5191], ["Si", "4a", 0, 0.4515, 0.7749]], "relaxed_in": "r²SCAN", "before_relaxation": {"source": "a calculated one from the Alexandria database", "space_group": "Cmc2_1", "cell": {"a": 4.063, "b": 23.848, "c": 6.138}, "sites": [["Sc", "4a", 0, 0.0158, 0], ["Sc", "4a", 0, 0.3256, 0.0151], ["Ru", "4a", 0, 0.0982, 0.3515], ["Ru", "4a", 0, 0.2046, 0.2404], ["Ru", "4a", 0, 0.2076, 0.8105], ["Ru", "4a", 0, 0.3732, 0.5105], ["Ru", "4a", 0, 0.4457, 0.1677], ["Si", "4a", 0, 0.1098, 0.7534], ["Si", "4a", 0, 0.2737, 0.5232], ["Si", "4a", 0, 0.452, 0.7769]]}}, "values": {"formation_energy_eV_per_atom": -0.704, "energy_above_hull_meV_per_atom": 84, "cohesive_energy_eV_per_atom": 6.06, "band_gap_eV": 0.0, "states_at_fermi_level_per_eV_per_atom": 0.63, "unenhanced_sommerfeld_coefficient_mJ_per_K2_per_mol_of_atoms": 1.47, "density_g_per_cm3": 7.72, "volume_Å3_per_atom": 14.61, "magnetic_order": "none", "dimensions_of_bonding": 3, "is_polar": true, "nearest_neighbours_Å": {"Ru–Si": 2.34, "Sc–Si": 2.7, "Sc–Ru": 2.72}, "neighbours": {"Sc1": "5 Si (1 at 2.70, 2 at 2.75 and 2 at 2.87 Å), 8 Ru at 2.80 to 3.33 Å and 2 Sc at 3.13 Å [1 more Si at 3.32 Å]", "Sc2": "11 Ru at 2.72 to 3.28 Å and 7 Si at 2.94 to 3.33 Å", "Ru1": "3 Si (2 at 2.39 and 1 at 2.46 Å), 5 Ru (1 at 2.60, 2 at 2.98 and 2 at 2.99 Å) and 4 Sc (1 at 2.84, 2 at 2.89 and 1 at 2.90 Å)", "Ru2": "3 Si (1 at 2.38 and 2 at 2.47 Å), 6 Ru (2 at 2.60 to 2.62 and 4 at 2.93 to 3.08 Å) and 3 Sc (2 at 2.72 and 1 at 3.16 Å)", "Ru3": "4 Si (1 at 2.34, 1 at 2.35 and 2 at 2.45 Å), 5 Ru (1 at 2.62, 2 at 2.93 and 2 at 3.04 Å) and 3 Sc (2 at 2.83 and 1 at 3.04 Å)", "Ru4": "4 Si (1 at 2.35, 1 at 2.47 and 2 at 2.59 Å), 7 Ru at 2.69 to 3.08 Å and 4 Sc (1 at 3.23, 1 at 3.28 and 2 at 3.33 Å)", "Ru5": "4 Si (1 at 2.38, 2 at 2.46 and 1 at 2.53 Å), 3 Ru (1 at 2.69 and 2 at 2.98 Å) and 5 Sc (2 at 2.80, 1 at 2.99 and 2 at 3.03 Å)", "Si1": "6 Ru (1 at 2.34, 3 at 2.46 and 2 at 2.59 Å) and 3 Sc (1 at 2.70 and 2 at 2.94 Å)", "Si2": "7 Ru at 2.35 to 2.47 Å and 2 Sc at 3.09 Å", "Si3": "5 Ru at 2.38 to 2.53 Å and 4 Sc (2 at 2.75 and 2 at 2.87 Å)"}, "shortest_distances_of_other_pairs_Å": {"Si–Si": 3.8}, "lowest_mixture_of_other_formulas": [{"formula": "ScRu4Si2", "space_group": "Pnma", "share_of_atoms": 0.7, "formation_energy_eV_per_atom": -0.692, "structure_is_by_analogy": true}, {"formula": "ScRuSi", "space_group": "P-62m", "share_of_atoms": 0.3, "formation_energy_eV_per_atom": -0.969, "structure_is_from": "the Materials Project"}], "energy_above_that_mixture_meV_per_atom": 71}, "notes_on_the_results": {"notes": ["The crystal lies 84 meV per atom above another structure of this formula, one built by analogy with a form of Sc₂Ru₅GeSi₂, in space group P4/mbm. That structure has a formation energy of −0.788 eV per atom and 14.5 Å³ per atom, and is listed with 20 atoms in its primitive cell. On its own mesh of k-points, that structure's gap is zero in r²SCAN.", "The relaxed crystal is itself among the listed phases, one from Alexandria.", "No lower state came from starting with parallel or opposed spins."]}, "run_times": {"relaxation_and_ground_state": ["The learned potential PET-MAD, first guess at the structure, which DFT may not use (20 atoms): 22 s on 4 vCPUs (Intel Xeon).", "r²SCAN single point, 11 runs: from 19 s (20 atoms, 120 k-points, light settings) to 2.9 min (40 atoms, 60 k-points, spin-polarised, light settings) on 4 vCPUs, summing to 22 min.", "r²SCAN relaxation (20 atoms, 120 k-points, 7 steps): 41 s on 16 vCPUs (AMD EPYC).", "r²SCAN single point with band energies (20 atoms, 160 k-points, bands at 186 k-points): 91 s on 4 vCPUs (AMD EPYC 9R45).", "Together these used 1.8 vCPU-hours."]}}